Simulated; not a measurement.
{"material": "amorphous SiO₂/largely crystalline HfO₂ with an oxide layer of 75% Yb and 25% Mg", "family": "dipole layers between amorphous silica and largely crystalline hafnia", "design": {"dopant": "Mg", "codopant": "Yb", "share": 75}, "added_cations_1e14_per_cm2": {"Mg": 1.81, "Yb": 5.44}, "method": "Learned potentials made this structure. NEP89 quenched the two films, and PET-MAD relaxed them, and then, with every mass set to 25 u, melted the middle of the stack at 5000 K, held it at 3200 K for 4.5 ps, cooled it to 1400 K in 9 ps and then to 100 K, and relaxed it. r²SCAN in VASP at 420 eV (PAW, Γ point, dipole correction) then relaxed it for up to 12 steps, towards 0.12 eV/Å. Atoms tagged 0 stayed where the potentials put them, and those tagged 2 moved as one body. A threshold shift is the vacuum step of a blank, which is the same stack with a layer of HfO₂, less this stack's. The learned potential is poor for open 4f shells, so it melted Lu in place of Yb, and only the DFT relaxation tells the two apart. There Yb is trivalent, with its 4f electrons held in the core, so their levels are left out of the gap. Our DFT code has no PAW file of Eu, Gd or Yb with 4f in the core, so VASP calculated these cells. The undoped ones are our DFT code's.", "check_against_measurements": "This method missed its check: for six elements, differences between mean shifts were 0.32 V off, where 0.25 was allowed and predicting no change gives 0.44. That supports a large change's direction, and not its size. The other quantities are unchecked. No measured shift was compared for Yb.", "limits": "There is no silicon channel, gate metal or fixed charge, and the layer was put at the interface by hand. The potentials have no explicit long-range electrostatics. PET-MAD's energies favour large dipoles more than r²SCAN's do, so it probably exaggerates differences between layers. The slab's free faces can set its gap. The melt's height is fixed by an assumed volume for each oxide, which the added thickness mostly repeats.", "note": "This is one small glass. Its step scatters from glass to glass by 0.6 to 1.2 V, depending on the layer, so only the mean of many is a prediction. A state's shares are of its weight inside VASP's PAW spheres, and another division would give other shares.", "zero_of_the_shifts": "The blank only adds HfO₂ to HfO₂, which should shift nothing, yet its vacuum step lies 0.26 ± 0.05 V from that of the stack with no layer, for an unknown cause. So the zero of these shifts is unsure by about that much, and those from the blank were mostly more negative than the measured ones.", "threshold_shift_of_all_cells_V": {"mean": -0.277, "standard_error": 0.067, "cells": 126, "mean_from_the_stack_with_no_layer": -0.003}, "r2SCAN": {"vacuum_step_hafnia_less_silica_eV": -0.275, "slab_gap_eV": 3.856, "highest_filled_state_shares": {"O": 0.95, "Si": 0.0, "Hf": 0.05, "Yb": 0.0, "Mg": 0.0}, "lowest_empty_state_shares": {"O": 0.4, "Si": 0.23, "Hf": 0.11, "Yb": 0.23, "Mg": 0.03}, "threshold_shift_V": -1.421, "largest_force_left_eV_per_angstrom": 0.139, "dopants": {"Mg": {"effective_coordination_number": 4.44, "oxygen_bond_angstrom": 2.068, "share_of_its_oxygens_on_Si": 0.88, "share_of_its_oxygens_on_Hf": 0.25}, "Yb": {"effective_coordination_number": 4.96, "oxygen_bond_angstrom": 2.186, "share_of_its_oxygens_on_Si": 0.43, "share_of_its_oxygens_on_Hf": 0.61}}, "Si_O_Si_bridges": 41, "oxygens_on_one_Si": 14, "O_O_bonds": 0}, "structure_from_the_learned_potentials": {"cell_angstrom": [10.5, 10.5, 29.0], "elements": "O O O O O Si Si O O O O O O O Si O O Si O O O Si Si Si Si O O Si O O O Si O Si O O O O O O O Si O O O Si O Si O O Si Si O O Si O Si O O Si Si O O O Si O Si O O Si O Si O O O O Hf Hf O Hf Hf O O O O O O O O Hf O O Hf Hf O Hf O Hf Hf O O O Hf O Hf Hf O Hf O Hf O O O O Hf O Hf Hf O Hf O Hf O Hf O O O O O O O O O O O O O O O Hf Hf Hf O O Yb O O O Mg Mg O O Yb O O O Yb O Yb Yb O Yb O", "tags": "0001000011000001111000010111010011111001001001101011111011010011100111102112122122111112222121222111112112221121221212221112111222121122212121121111111111111111111", "positions_angstrom": [[8.595, 2.858, 5.348], [7.49, 2.323, 7.658], [4.572, 2.184, 7.943], [6.711, 2.468, 16.841], [8.938, 7.068, 8.6], [7.246, 3.088, 6.249], [4.482, 1.883, 6.353], [7.182, 4.684, 6.532], [2.717, 2.582, 13.169], [4.671, 0.27, 9.722], [0.291, 10.341, 8.013], [3.583, 8.041, 5.896], [9.866, 8.601, 6.306], [5.073, 6.066, 6.46], [10.054, 2.414, 5.95], [9.727, 3.427, 12.138], [9.781, 9.679, 10.548], [4.591, 1.881, 9.521], [3.352, 2.502, 10.455], [5.875, 2.416, 5.669], [7.478, 7.368, 6.498], [3.532, 6.531, 6.5], [8.811, 2.454, 8.58], [0.151, 4.698, 15.445], [6.568, 6.095, 7.035], [8.791, 3.725, 9.54], [2.822, 9.2, 10.67], [3.325, 3.413, 11.826], [2.935, 6.519, 8.021], [2.35, 4.678, 11.955], [10.207, 0.818, 5.612], [3.209, 9.513, 6.484], [4.859, 3.729, 12.242], [10.307, 8.608, 11.678], [1.132, 8.965, 12.574], [7.33, 4.23, 11.698], [8.964, 1.154, 9.475], [2.65, 5.409, 5.686], [6.499, 6.269, 8.656], [5.909, 2.631, 10.094], [4.184, 0.282, 6.108], [2.167, 3.931, 6.228], [0.78, 5.524, 9.339], [8.343, 9.506, 8.125], [10.048, 2.59, 7.56], [5.174, 6.489, 9.691], [3.872, 5.367, 9.767], [9.527, 10.202, 9.022], [3.421, 10.263, 13.055], [0.786, 3.398, 5.524], [6.202, 3.056, 11.63], [2.723, 9.088, 12.284], [9.17, 8.121, 12.734], [4.851, 8.063, 9.443], [10.029, 6.495, 9.747], [2.064, 4.099, 7.862], [3.892, 9.355, 9.494], [7.669, 7.856, 18.58], [1.741, 9.798, 5.888], [3.343, 2.733, 14.736], [8.673, 8.107, 7.33], [3.147, 9.31, 8.086], [9.157, 5.777, 10.933], [5.364, 9.436, 15.494], [5.298, 7.516, 12.496], [3.262, 2.797, 5.823], [2.335, 5.307, 8.933], [5.701, 6.553, 11.236], [6.038, 8.921, 12.64], [8.828, 4.203, 11.057], [0.374, 7.541, 10.601], [0.245, 10.005, 6.422], [3.848, 2.609, 23.585], [2.654, 1.997, 19.161], [9.079, 5.021, 18.17], [1.407, 2.608, 23.646], [8.915, 9.722, 18.341], [2.556, 4.357, 23.22], [9.056, 7.857, 21.631], [1.058, 7.956, 19.209], [10.468, 6.107, 22.121], [9.097, 9.612, 23.582], [5.171, 5.996, 19.933], [4.601, 0.418, 17.514], [5.037, 7.854, 17.645], [5.136, 9.544, 20.023], [6.7, 1.767, 12.428], [9.096, 2.612, 23.584], [6.655, 2.61, 23.639], [2.555, 0.857, 23.219], [6.336, 0.86, 21.82], [10.085, 7.924, 17.852], [7.802, 4.359, 23.213], [4.144, 4.27, 19.496], [1.406, 9.606, 23.644], [10.469, 2.609, 22.115], [9.059, 0.866, 21.628], [0.284, 4.484, 19.035], [1.023, 0.912, 19.444], [6.647, 5.75, 16.552], [4.462, 4.508, 17.495], [0.112, 2.702, 19.928], [2.555, 7.856, 23.221], [3.656, 6.879, 15.544], [2.814, 5.52, 16.864], [5.218, 6.11, 22.111], [6.332, 4.36, 21.822], [7.803, 7.858, 23.213], [10.363, 0.736, 17.856], [4.232, 0.8, 19.405], [3.808, 0.86, 21.634], [2.34, 4.813, 18.901], [6.656, 6.11, 23.637], [3.849, 9.612, 23.591], [8.52, 6.566, 17.166], [3.807, 7.863, 21.634], [5.866, 7.822, 19.387], [7.805, 0.86, 23.211], [1.084, 0.858, 21.83], [10.471, 9.607, 22.115], [0.339, 6.235, 19.983], [5.872, 3.892, 15.881], [10.197, 3.27, 14.841], [5.218, 2.609, 22.112], [2.327, 7.259, 17.829], [7.263, 4.085, 14.439], [1.679, 9.752, 15.871], [1.082, 4.36, 21.834], [1.408, 6.107, 23.652], [3.851, 6.11, 23.588], [10.447, 9.612, 19.936], [6.656, 9.61, 23.639], [9.794, 0.633, 14.07], [2.404, 9.808, 19.01], [9.053, 4.365, 21.629], [3.804, 4.363, 21.631], [9.097, 6.109, 23.593], [5.127, 2.571, 19.926], [1.084, 7.854, 21.832], [6.51, 0.498, 16.7], [5.217, 9.61, 22.116], [5.639, 7.459, 15.728], [7.186, 0.669, 14.685], [6.334, 7.86, 21.822], [7.93, 6.053, 13.792], [1.315, 5.25, 14.457], [3.776, 4.331, 15.005], [7.215, 0.146, 18.554], [3.053, 5.897, 13.737], [0.926, 3.751, 13.082], [8.458, 9.877, 16.451], [9.431, 5.774, 15.422], [8.501, 9.503, 14.349], [5.737, 6.556, 13.764], [4.816, 2.07, 14.88], [3.607, 7.631, 12.63], [5.378, 0.285, 13.553], [0.878, 4.662, 16.921], [8.446, 2.272, 13.794], [3.263, 9.187, 16.927], [7.693, 7.624, 15.241], [0.59, 0.916, 15.755], [2.201, 2.27, 15.711]]}, "structure_after_r2SCAN": {"cell_angstrom": [10.5, 10.5, 29.0], "elements": "O O O O O Si Si O O O O O O O Si O O Si O O O Si Si Si Si O O Si O O O Si O Si O O O O O O O Si O O O Si O Si O O Si Si O O Si O Si O O Si Si O O O Si O Si O O Si O Si O O O O Hf Hf O Hf Hf O O O O O O O O Hf O O Hf Hf O Hf O Hf Hf O O O Hf O Hf Hf O Hf O Hf O O O O Hf O Hf Hf O Hf O Hf O Hf O O O O O O O O O O O O O O O Hf Hf Hf O O Yb O O O Mg Mg O O Yb O O O Yb O Yb Yb O Yb O", "tags": "0001000011000001111000010111010011111001001001101011111011010011100111102112122122111112222121222111112112221121221212221112111222121122212121121111111111111111111", "positions_angstrom": [[8.595, 2.858, 5.348], [7.49, 2.323, 7.658], [4.572, 2.184, 7.943], [6.666, 2.383, 16.76], [8.938, 7.068, 8.6], [7.246, 3.088, 6.249], [4.482, 1.883, 6.353], [7.182, 4.684, 6.532], [2.654, 2.566, 13.105], [4.733, 0.224, 9.688], [0.291, 10.341, 8.013], [3.583, 8.041, 5.896], [9.866, 8.601, 6.306], [5.073, 6.066, 6.46], [10.054, 2.414, 5.95], [9.614, 3.407, 12.124], [9.785, 9.681, 10.543], [4.616, 1.833, 9.506], [3.351, 2.392, 10.418], [5.875, 2.416, 5.669], [7.478, 7.368, 6.498], [3.532, 6.531, 6.5], [8.811, 2.454, 8.58], [0.136, 4.631, 15.337], [6.568, 6.095, 7.035], [8.764, 3.736, 9.516], [2.831, 9.21, 10.662], [3.262, 3.356, 11.744], [2.935, 6.519, 8.021], [2.233, 4.579, 11.745], [10.207, 0.818, 5.612], [3.209, 9.513, 6.484], [4.78, 3.732, 12.183], [10.297, 8.596, 11.667], [1.124, 8.935, 12.556], [7.255, 4.274, 11.643], [8.967, 1.153, 9.464], [2.65, 5.409, 5.686], [6.499, 6.269, 8.656], [5.912, 2.612, 10.084], [4.184, 0.282, 6.108], [2.167, 3.931, 6.228], [0.771, 5.537, 9.298], [8.343, 9.506, 8.125], [10.048, 2.59, 7.56], [5.171, 6.47, 9.68], [3.881, 5.343, 9.744], [9.527, 10.202, 9.022], [3.401, 10.248, 13.052], [0.786, 3.398, 5.524], [6.15, 3.075, 11.62], [2.71, 9.07, 12.274], [9.146, 8.082, 12.681], [4.842, 8.037, 9.426], [10.029, 6.492, 9.738], [2.064, 4.099, 7.862], [3.903, 9.337, 9.487], [7.607, 7.743, 18.471], [1.741, 9.798, 5.888], [3.28, 2.693, 14.671], [8.673, 8.107, 7.33], [3.147, 9.31, 8.086], [9.154, 5.772, 10.919], [5.374, 9.349, 15.428], [5.281, 7.494, 12.478], [3.262, 2.797, 5.823], [2.335, 5.307, 8.933], [5.694, 6.541, 11.219], [6.028, 8.9, 12.614], [8.765, 4.215, 11.032], [0.376, 7.54, 10.584], [0.245, 10.005, 6.422], [3.745, 2.472, 23.44], [2.566, 1.879, 19.024], [9.078, 4.902, 18.039], [1.304, 2.471, 23.5], [8.861, 9.593, 18.242], [2.453, 4.221, 23.074], [8.953, 7.72, 21.486], [0.984, 7.832, 19.134], [10.364, 5.97, 21.976], [8.994, 9.476, 23.436], [5.097, 5.876, 19.815], [4.565, 0.308, 17.426], [4.98, 7.744, 17.581], [5.064, 9.414, 19.896], [6.648, 1.797, 12.436], [8.993, 2.475, 23.438], [6.552, 2.473, 23.493], [2.452, 0.72, 23.074], [6.233, 0.723, 21.675], [10.032, 7.802, 17.762], [7.699, 4.222, 23.067], [4.098, 4.138, 19.394], [1.303, 9.469, 23.499], [10.366, 2.472, 21.97], [8.956, 0.729, 21.482], [0.26, 4.356, 18.915], [0.949, 0.797, 19.33], [6.611, 5.659, 16.488], [4.448, 4.414, 17.415], [0.044, 2.574, 19.791], [2.452, 7.719, 23.076], [3.618, 6.824, 15.504], [2.806, 5.453, 16.832], [5.114, 5.973, 21.966], [6.228, 4.223, 21.676], [7.7, 7.722, 23.068], [10.32, 0.588, 17.731], [4.121, 0.659, 19.299], [3.705, 0.723, 21.488], [2.308, 4.694, 18.801], [6.552, 5.973, 23.491], [3.746, 9.475, 23.445], [8.489, 6.454, 17.08], [3.704, 7.727, 21.489], [5.826, 7.698, 19.31], [7.702, 0.723, 23.065], [0.981, 0.722, 21.684], [10.368, 9.47, 21.969], [0.278, 6.099, 19.854], [5.82, 3.809, 15.835], [10.176, 3.184, 14.777], [5.115, 2.472, 21.967], [2.275, 7.168, 17.782], [7.2, 4.017, 14.384], [1.65, 9.621, 15.765], [0.979, 4.223, 21.688], [1.305, 5.97, 23.506], [3.748, 5.973, 23.442], [10.38, 9.488, 19.817], [6.553, 9.473, 23.494], [9.72, 0.531, 14.01], [2.347, 9.711, 18.918], [8.95, 4.228, 21.483], [3.701, 4.226, 21.486], [8.994, 5.972, 23.447], [5.028, 2.423, 19.811], [0.981, 7.717, 21.687], [6.474, 0.407, 16.665], [5.114, 9.473, 21.97], [5.622, 7.379, 15.699], [7.141, 0.636, 14.656], [6.23, 7.724, 21.677], [7.878, 5.952, 13.747], [1.233, 5.192, 14.276], [3.686, 4.29, 14.956], [7.186, 0.037, 18.496], [3.009, 5.896, 13.737], [0.863, 3.705, 12.955], [8.363, 9.754, 16.376], [9.389, 5.675, 15.338], [8.387, 9.417, 14.278], [5.692, 6.515, 13.733], [4.765, 2.05, 14.792], [3.587, 7.61, 12.601], [5.355, 0.267, 13.537], [0.888, 4.615, 16.798], [8.405, 2.207, 13.802], [3.214, 9.057, 16.858], [7.658, 7.517, 15.185], [0.567, 0.789, 15.652], [2.165, 2.165, 15.643]]}, "run_times": ["melt and quench of 2 cells with the learned potential PET-MAD, 64 runs (163 atoms): 2,110 to 5,695 s each on 4 vCPUs (AMD EPYC, Intel Xeon).", "r²SCAN relaxation in VASP, 128 runs (163 atoms): 940 to 15,876 s each on 16 vCPUs (AMD EPYC, Intel Xeon).", "HSE06 single point in VASP, 4 runs (163 atoms): 1,570 to 2,206 s each on 16 vCPUs (AMD EPYC)."]}